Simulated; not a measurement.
{"formula": "Ti4AuAlC2", "space_group": "P-6m2", "property": "electric field gradients and quadrupole couplings", "method": {"name": "r²SCAN", "program": "dft", "known_error": "These runs use the DFT code's usual PAW data, as the ground state did."}, "notes": ["The gradients are for atoms at rest. Vzz is the tensor's principal value of largest size. A coupling is the size of eQVzz/h, for the isotope's tabulated quadrupole moment Q (Stone, IAEA, INDC(NDS)-0833, 2021). A site's number counts its element's sites in the structure's order.", "Spin–orbit coupling is left out, which can move the gradients at and beside Au. In our tests it moved some heavy elements' by next to nothing, and Bi's in Bi₂Se₃ by over half.", "The gradients are those of the magnetic state, whose order, uneven filling of the orbitals or slight distortion can give a site a gradient or an asymmetry that the structure's symmetry forbids. Where it makes a site's atoms differ, the largest is given. An NQR line leaves out the hyperfine field of that order, which would split it."], "caution": "Some of these results are doubtful; see the notes after them.", "structure": {"cell": {"a": 3.057, "c": 13.689}, "sites": [["Ti", "2g", 0, 0, 0.3338], ["Ti", "2h", "1/3", "2/3", 0.1649], ["Au", "1a", 0, 0, 0], ["Al", "1d", "1/3", "2/3", 0.5], ["C", "2i", "2/3", "1/3", 0.2492]], "relaxed_in": "r²SCAN", "starting_structure": "a calculated one from the Open Quantum Materials Database"}, "values": {"sites": {"Ti1": {"Vzz_1e21_V_per_m2": 2.15, "asymmetry": 0.0, "isotope": "49Ti", "quadrupole_coupling_size_MHz": 12.8, "highest_NQR_line_MHz": 2.75}, "Ti2": {"Vzz_1e21_V_per_m2": 1.76, "asymmetry": 0.0, "isotope": "49Ti", "quadrupole_coupling_size_MHz": 10.5, "highest_NQR_line_MHz": 2.25}, "Au": {"Vzz_1e21_V_per_m2": -28.6, "asymmetry": 0.0, "Vzz_axis": "along c", "isotope": "197Au", "quadrupole_coupling_size_MHz": 379, "highest_NQR_line_MHz": 189}, "Al": {"Vzz_1e21_V_per_m2": -4.64, "asymmetry": 0.0, "isotope": "27Al", "quadrupole_coupling_size_MHz": 16.5, "highest_NQR_line_MHz": 4.94}, "C": {"Vzz_1e21_V_per_m2": 0.2, "asymmetry": 0.0}}}, "ground_state": {"method": "r²SCAN", "program": "dft", "energy_above_hull_meV_per_atom": 30, "magnetic_order": "ferromagnetic", "kind_of_order_is_decided_in_this_method": false}, "notes_on_the_results": {"notes": ["By Löwdin's projections in the DFT code, Au's d orbitals hold 9.62 electrons, and dxy + dx²−y² − (dxz + dyz)/2 − dz² is +0.07, with z along the axis of Vzz. These counts move charge from anions to cations, so they compare only between sites with like neighbours, and to about 0.03 electron. A positive imbalance makes Vzz more positive, but uneven p orbitals, which aren't counted, often outweigh it.", "The gradient at Au is less sure than the known error says. Those of linear gold(I) were 11 to 38% too small, and those of square-planar gold(III) up to 1.9 mm/s off, most of all where the measured one is near zero.", "At Ti1, Ti2, Al and C, a coarser mesh of k-points may change the gradient by up to a quarter, or by 0.04 × 10²¹ V/m² where it is small.", "The remaining notes are on the crystal's structure and ground state.", "The magnetic order is undecided, since the lowest states are too close to rank with confidence. DFT often gives a metal weak moments that the real one lacks, so this one's may not be real."]}, "run_times": {"this_property": ["r²SCAN single point with electric field gradients (8 atoms, 4,374 k-points, spin-polarised): 3.0 min on 4 vCPUs (Intel Xeon).", "r²SCAN single point with electric field gradients on a coarser k-mesh as a check (8 atoms, 2,205 k-points, spin-polarised): 5.8 min on 4 vCPUs (Intel Xeon).", "r²SCAN single point (8 atoms, 1,024 k-points, spin-polarised): 89 s on 4 vCPUs (AMD EPYC).", "Together these used 41 vCPU-minutes."]}}